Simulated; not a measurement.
{"formula": "Mo2O3F", "space_group": "Cmcm", "property": "plasma frequency and Fermi velocity", "method": {"name": "r²SCAN+U (U = 2.7 eV on Mo)", "program": "Our DFT code and BoltzTraP2 26.3.1", "known_error": "In our tests on 28 metals, its plasma frequencies missed the measured ones by 13% in the median and were mostly too high, most of all in the magnets Fe and FeSn, at 1.7 and 2.6 times the measured."}, "notes": ["BoltzTraP2 interpolated the bands from 616 irreducible k-points. The sums over the Fermi surface are at 300 K, without spin–orbit coupling. The plasma frequency is Drude's, unscreened. All electrons are taken to have one mean free path λ, which isn't calculated. Correlations that make electrons heavier are left out.", "These figures depend on the U, and this method can leave a real Mott insulator metallic.", "These are the figures of the magnetic order that is given, and can change much with that order.", "The remaining notes are on the crystal's structure and ground state.", "In r²SCAN+U, our DFT code puts Mo₂O₃, of which our lists have no measured sample, 0.2 eV per Mo below a mixture of Mo and MoO₂, with the metal at its fitted energy. VASP, whose U acts on other orbitals, puts it 0.1 eV above. So the energy of a reaction in which trivalent Mo changes its valence is unsure by a few tenths of an eV per Mo, which can bear on the energy above the hull.", "r²SCAN+U can choose the wrong magnetic order, or give one to a crystal that really has none."], "caution": "Some of these results are doubtful; see the notes after them.", "structure": {"cell": {"a": 6.575, "b": 6.873, "c": 6.508}, "sites": [["Mo", "4a", 0, 0, 0], ["Mo", "4c", 0, 0.4738, 0.25], ["O", "4c", 0, 0.1799, 0.25], ["O", "8e", 0.3042, 0, 0], ["F", "4c", 0, 0.7988, 0.25]], "relaxed_in": "r²SCAN+U (U = 2.7 eV on Mo)", "starting_structure": "a calculated one from the Alexandria database"}, "values": {"plasma_frequency_eV": 1.22, "rms_fermi_velocity_1e5_m_per_s": 2.84, "resistivity_times_mean_free_path_1e-16_ohm_m2": 103, "lowest_plasma_frequency_eV": 0.62, "highest_plasma_frequency_eV": 1.77, "resistivity_times_mean_free_path_along_best_axis_1e-16_ohm_m2": 57.7, "resistivity_times_mean_free_path_along_worst_axis_1e-16_ohm_m2": 260, "spin_polarisation_of_current_percent": 100}, "ground_state": {"method": "r²SCAN+U", "program": "our DFT code", "energy_above_hull_meV_per_atom": 42, "magnetic_order": "ferromagnetic"}, "notes_on_the_results": {"notes": ["The plasma frequency is 1.77 eV along a, 0.98 along c and 0.62 along b, with a root mean square of 1.22.", "The resistivity times λ is 57.7 × 10⁻¹⁶ Ω m² along a, 125 along c and 260 along b, with a harmonic mean of 103.", "The mean plasma frequency is 1.22 eV for the majority spin and 0.00 eV for the minority spin, which add in squares. In these sums the two spins have 0.09 and 0.00 states per eV and atom. With one relaxation time, the current's spin polarisation is 100%, in favour of the majority spin.", "In this method it has few carriers, whose number rests on a slight overlap of the bands, so these figures are only rough.", "The remaining notes are on the crystal's structure and ground state.", "A U works against bonds between atoms of Mo or W, and favours moments in their place. In this crystal, atoms of Mo or W have moments, and their polyhedra share edges or faces. Not all such neighbours really bond. But if these do, their moments, their couplings and the gap may be false, and a form with shorter bonds may be more stable. An oxide may also seem much more stable than it is: of 36 with such moments, the U lowered the energy above the hull in 28, and by over 100 meV per atom in 11.", "The crystal comes out as a metal with its U, which suits insulators: a U favours moments, and an order of charges or orbitals that would open a gap can be missed."]}, "run_times": {"this_property": ["Our DFT code, r²SCAN+U single point with band energies, 5 runs (12 atoms, 640 k-points, spin-polarised): from 19 s (bands at 93 k-points) to 32 s (bands at 616 k-points) on 16 vCPUs (AMD EPYC), summing to 2.0 min.", "BoltzTraP2, band interpolation and Boltzmann transport, 3 runs (12 atoms, 4 bands): from 2 s (93 irreducible k-points) to 4 s (616 irreducible k-points) on 4 vCPUs (AMD EPYC), summing to 8 s.", "Together these used 32 vCPU-minutes."]}}